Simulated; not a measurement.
{"formula": "Y2Pd2Sn", "space_group": "Cmmm", "property": "orbital make-up of the electronic states", "method": {"name": "r²SCAN, with Löwdin's projections of the states", "program": "our DFT code", "known_error": "In our tests on 61 crystals, our DFT code and VASP agreed within 0.05 eV on a centre and 1 point on a share nine times in ten, but another choice of orbitals often changes a share by 10 to 60% of itself, and typically moves a centre by 0.1 eV, or by 0.3 for an early metal's d and 0.7 for a metal's p."}, "notes": ["Our DFT code projects the states on free atoms' orbitals, made orthogonal by Löwdin's method, and our own script averages over energy, so counts and shares are approximate.", "A shell's centre is the mean energy of the middle 80% of its filled states, over all its element's atoms, and its marks are the means around their 10% and 90% points. Its count includes its share of the bonds, so a formally empty shell has one too.", "Energies are from the Fermi level, and states are counted down to −12 eV, or −17 for Y 4d, Sn 5s and Sn 5p. A shell may have gaps between its marks, so its centre is a mean and needn't be a level. Weight in a distant band can pull a mark far out, and the centre too.", "Densities of states are of both spins, and are converged to about 5%, except beside narrow peaks and in dips. Those at the Fermi level are averaged over about 0.1 eV, so beside a steep edge they take in its tail.", "The rest of the states lies in shells that aren't named, such as most elements' outer s, or in no orbital, as between the atoms. Most metals' empty p shells aren't projected on, so their neighbours' counts and shares take in part of that weight.", "The d shell of Y is wide enough to take in part of the neighbours' states, so its weight in the filled states and at the Fermi level can be too high.", "These states are calculated without spin–orbit coupling, which would split Sn 5p."], "caution": "The crystal's structure or ground state is in some doubt; see the notes after the results.", "structure": {"cell": {"a": 4.269, "b": 14.526, "c": 3.592}, "sites": [["Y", "4i", 0, 0.1314, 0], ["Pd", "4j", 0, 0.3093, 0.5], ["Sn", "2c", 0.5, 0, 0.5]], "relaxed_in": "r²SCAN", "starting_structure": "a calculated one from the Alexandria database"}, "values": {"filled_shells": {"Y 4d": {"electrons_per_atom": 1.9, "centre_eV": -2.47, "lower_mark_eV": -5.3, "upper_mark_eV": -0.4}, "Pd 4d": {"electrons_per_atom": 9.3, "centre_eV": -3.4, "lower_mark_eV": -4.4, "upper_mark_eV": -2.1}, "Sn 5s": {"electrons_per_atom": 1.4, "centre_eV": -7.57, "lower_mark_eV": -8.7, "upper_mark_eV": -3.5}, "Sn 5p": {"electrons_per_atom": 3.0, "centre_eV": -2.43, "lower_mark_eV": -4.7, "upper_mark_eV": -0.5}}, "states_at_the_fermi_level_per_eV_per_atom": 0.44, "mean_states_per_eV_per_atom_in_ranges_from_the_fermi_level": {"−1.5 to 0 eV": 0.5, "−0.3 to 0 eV": 0.48, "0 to 0.3 eV": 0.41, "0 to 1.5 eV": 0.56}, "shares_at_the_fermi_level_percent": {"Y 4d": 47, "Sn 5p": 21, "Pd 4d": 11, "Sn 5s": 2, "the rest": 19}, "states_at_the_fermi_level_per_eV_per_atom_of_its_element": {"Y 4d": 0.51, "Pd 4d": 0.12, "Sn 5s": 0.035, "Sn 5p": 0.46}}, "ground_state": {"method": "r²SCAN", "program": "our DFT code", "energy_above_hull_meV_per_atom": 17, "magnetic_order": "none"}, "notes_on_the_results": {"notes": ["Within 1.5 eV of the Fermi level the density of states, per eV and atom and averaged over about 0.1 eV, is highest (0.80) at the upper end of that range. Within 1.5 eV of the Fermi level it is lowest (0.40) at +0.20 eV.", "The remaining notes are on the crystal's structure and ground state.", "The crystal lies 17 meV per atom above another structure of this formula, one built by analogy with a form of Ce₂Pd₂Sn, in space group P4/mbm."]}, "run_times": {"this_property": ["Our DFT code, r²SCAN single point with density of states (5 atoms, 810 k-points, 4,608-point k-mesh for the density of states): 22 s on 16 vCPUs (AMD EPYC)."]}}